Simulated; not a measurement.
{"formula": "InSbS", "space_group": "Cm", "property": "second-order optical susceptibility", "method": {"name": "r²SCAN perturbation theory to third order, for the electrons at low frequency with the ions held, on the structure from r²SCAN+rVV10", "program": "The DFT code, with our own scripts for the figures over directions", "known_error": "In our tests on CdTe, ZnGeP₂, GaAs and ZnO, whose gaps in r²SCAN are under 1.5 eV, the largest entries were 1.2, 1.2, 1.35 and 3.2 times those measured with infrared light (ZnO's by Zu et al., arXiv:2304.14532), and a smaller entry was far rougher."}, "notes": ["The response has local fields but no excitons, and keeps r²SCAN's own gap, which is about 1.0 eV on its k-mesh, though a mesh can miss the band edges.", "d is half of χ⁽²⁾, in Voigt's notation with x along a, y along b and z normal to both. Symmetry, and Kleinman's at low frequency, gives the entries that aren't listed, and all change sign in the inverted crystal.", "A powder's d is Kurtz and Perry's root mean square over orientations, which ignores phase matching. The largest d is a size, without its sign.", "The values leave out spin–orbit coupling.", "The remaining notes are on the crystal's structure and ground state.", "Without spin–orbit coupling, a narrow gap in r²SCAN+rVV10 of a compound of Sb, Te, Hg or Tl can be too wide as well as too narrow."], "caution": "The crystal's structure or ground state is in some doubt; see the notes after the results.", "structure": {"cell": {"a": 12.817, "b": 4.022, "c": 7.246, "beta": 116.95}, "sites": [["In", "2a", 0, 0, 0], ["In", "2a", 0.2284, 0, 0.6379], ["Sb", "2a", 0.2304, 0, 0.0294], ["Sb", "2a", 0.8893, 0, 0.2636], ["S", "2a", 0.4455, 0, 0.7499], ["S", "2a", 0.6428, 0, 0.4222]], "relaxed_in": "r²SCAN+rVV10", "starting_structure": "a calculated one from the Alexandria database"}, "values": {"powder_d_pm_per_V": 36.1, "largest_d_with_pump_and_harmonic_polarised_alike_pm_per_V": 67.7, "light_polarised_for_that_d": "at θ = 19° from z and φ = 180° from x", "d_pm_per_V": {"d33": 58.8, "d11": 46.1, "d31": 20.8, "d13": -15.2, "d32": -10.2, "d12": -10.0}, "refractive_indices_for_light_polarised": {"at θ = 9° from z and φ = 180° from x": 2.957, "along b": 3.262, "at θ = 81° from z and φ = 0° from x": 3.448}, "miller_ratio_pm_per_V": 0.043}, "ground_state": {"method": "r²SCAN+rVV10", "program": "dft", "energy_above_hull_meV_per_atom": 70, "magnetic_order": "none"}, "notes_on_the_results": {"notes": ["Miller's ratio is the powder's d over the cube of the mean linear susceptibility. The run bounds its own numerical error at 0.06 pm/V in an entry of d.", "The remaining notes are on the crystal's structure and ground state.", "The crystal lies 70 meV per atom above another structure of this formula, one from our own calculations in space group Pnma."]}, "run_times": {"this_property": ["r²SCAN DFPT Raman tensors and χ⁽²⁾ with their ground state (6 atoms, 144 k-points, 1,008-point k-mesh for the density and further k-points of its own for the field's response): 6.9 min on 16 vCPUs (AMD EPYC)."]}}